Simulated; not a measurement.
{"material": "amorphous Si₀.₆Ho₀.₄O₁.₈ on Si", "family": "amorphous insulators on silicon, germanium and other cubic channels", "design": {"channel": "Si", "host": "Si", "guest": "Ho", "share": 0.4, "nitrogen": 0}, "what": "one periodic stack of amorphous Si₀.₆Ho₀.₄O₁.₈ and Si(001), with two interfaces", "formula": "Ho18O97Si115", "method": "A stack is periodic, with two abrupt interfaces on Si(001), and has no native oxide, interlayer, hydrogen or fixed charge. The insulator has just enough extra anions to take the electrons of the faces' cut bonds. The insulator was melted and quenched between the faces by the learned potential PET-MAD, with every mass set to 25 u, under restraints that keep the channel whole, its back bonds free of anions, the anions apart and the film unpolarised. Then r²SCAN relaxed it for up to about eight steps at one k-point, with the channel's inner planes held, and lined up the two sides by the potentials at their atoms. The insulator's edges are medians over 6 cells of the glass alone, which PET-MAD quenched and r²SCAN relaxed. They are from PBE0 with 1/ε∞ of exact exchange, in one snapshot of PET-MAD's zero-point and 300 K vibrations. The channel's edges are HSE06's at r²SCAN's lattice, with the valence edge raised as spin–orbit coupling raises r²SCAN's. The code is our DFT code, but for the channel's lattice and spin–orbit shift and the glass's ε∞, which are VASP's.", "check_against_measurements": {"summary": "This method failed its check, against internal photoemission from one group on 12 channels and photoemission from seven groups on silicon. Between channels, a change in the insulator's conduction edge over the channel's valence edge was 0.68 eV off (root mean square), where 0.5 was allowed and predicting no change gives 0.70. A change of insulator was 0.69 eV off for electrons, against 0.64, and 0.87 for holes, against 0.92. Without silica, both were about twice as far off as predicting no change. Against internal photoemission, the conduction edges of insulators other than silica lay 0.5 eV too low on silicon, on average, and 0.5 eV too high on germanium. Barriers for holes were 0.7 eV too high on average, and Al₂O₃'s and HfO₂'s on silicon 0.9 to 2.3 eV too high. Nine of the alloy channels weren't compared, SiGe among them. The channel's gap, which the barrier for electrons subtracts, is unchecked, as are the density, the permittivity and the bonds.", "properties": {}}, "known_limit": "Where our DFT code holds a lanthanide's 4f shell in the core, it uses pslibrary's PAW files with an added f projector. That projector was set by agreement with VASP, so a repeat in VASP isn't wholly independent.", "caveats": ["The potential feels no long-range field, and it sets where the ions near the interface end up, and so the interface's dipole. Melting eight pairs again in r²SCAN moved their mean barriers by up to 0.7 eV, and the standard errors leave that out.", "A stack has a gap if r²SCAN gives it over 0.3 eV at its one k-point. The others are averaged in, and the mean is unsound if they are the majority.", "The learned potential treated Ho as Y. DFT has Ho with its 4f shell in the core, so the edges leave out any 4f levels.", "By our own rule, a cell is partly crystallised if its cations' strongest Bragg peak is over half a perfect crystal's. Glassy ones have 0.15 to 0.4 of it, and some lie between.", "The hybrid's gaps of these glasses can miss those of real films by about 2 eV either way. Silica's is 9.9 eV against a measured 8.9 (Afanas'ev and Stesmans, 2000)."], "against_photoemission": "This very pair wasn't compared. In the check's Si₀.₆Hf₀.₄O₂ on Si, the insulator's conduction edge over the channel's valence edge is 0.28 eV above one group's measured value, and the barrier for holes is 1.22 eV above one group's measured value. In the check's SiO₂ on Si, the insulator's conduction edge over the channel's valence edge is 0.11 eV below the median of 3 series of measurements (whose values span 0.2 eV), and the barrier for holes is 1.13 eV above the median of 5 series of measurements (whose values span 0.5 eV). This design may miss by another amount.", "this_stack": {"electron_barrier_ev": 2.973, "hole_barrier_ev": 3.623, "r2scan_gap_at_one_k_point_ev": 0.345}, "mean_of_all_stacks": {"electron_barrier_ev": 2.069, "hole_barrier_ev": 4.528, "percent_with_a_gap": 100.0}, "partly_crystallised": false, "strongest_bragg_peak_of_the_cations": 0.158, "mean_atom_of_the_channel_faces": {"bonds_to_insulator_anions": 1.875, "bonds_to_insulator_cations": 0.0, "bonds_along_the_face": 0.125, "share_with_under_four_bonds": 0.0}, "largest_force_left_ev_angstrom": 0.078, "quench_ps": 13.8, "structure_from_learned_potential": {"lattice_angstrom": [[10.88, 0.0, 0.0], [0.0, 10.88, 0.0], [0.0, 0.0, 32.972]], "sites_fractional": [["Si", 0.0224, 0.9992, 0.4145], ["Si", 0.2217, 0.2207, 0.4121], ["Si", 0.9705, 0.4969, 0.412], ["Si", 0.2796, 0.7532, 0.4127], ["Si", 0.4803, 0.9699, 0.4165], ["Si", 0.7799, 0.2717, 0.412], ["Si", 0.5357, 0.54, 0.4086], ["Si", 0.7003, 0.6942, 0.412], ["Si", 0.1207, 0.3776, 0.3734], ["Si", 0.3736, 0.1166, 0.3733], ["Si", 0.1337, 0.8667, 0.3718], ["Si", 0.3837, 0.6257, 0.3668], ["Si", 0.6266, 0.3733, 0.3725], ["Si", 0.8818, 0.1181, 0.3733], ["Si", 0.6247, 0.8684, 0.3741], ["Si", 0.8628, 0.6257, 0.3685], ["Si", 0.9994, 0.2497, 0.3307], ["Si", 0.2505, 0.9969, 0.3299], ["Si", 0.9991, 0.7502, 0.3308], ["Si", 0.2493, 0.4977, 0.3306], ["Si", 0.4978, 0.2476, 0.3322], ["Si", 0.75, 0.9978, 0.3324], ["Si", 0.5043, 0.7547, 0.3282], ["Si", 0.7454, 0.4955, 0.3284], ["Si", 0.125, 0.125, 0.2887], ["Si", 0.375, 0.375, 0.2887], ["Si", 0.125, 0.625, 0.2887], ["Si", 0.375, 0.875, 0.2887], ["Si", 0.625, 0.125, 0.2887], ["Si", 0.875, 0.375, 0.2887], ["Si", 0.625, 0.625, 0.2887], ["Si", 0.875, 0.875, 0.2887], ["Si", 0.0, 0.0, 0.2475], ["Si", 0.25, 0.25, 0.2475], ["Si", 0.0, 0.5, 0.2475], ["Si", 0.25, 0.75, 0.2475], ["Si", 0.5, 0.0, 0.2475], ["Si", 0.75, 0.25, 0.2475], ["Si", 0.5, 0.5, 0.2475], ["Si", 0.75, 0.75, 0.2475], ["Si", 0.125, 0.375, 0.2062], ["Si", 0.375, 0.125, 0.2062], ["Si", 0.125, 0.875, 0.2062], ["Si", 0.375, 0.625, 0.2062], ["Si", 0.625, 0.375, 0.2062], ["Si", 0.875, 0.125, 0.2062], ["Si", 0.625, 0.875, 0.2062], ["Si", 0.875, 0.625, 0.2062], ["Si", 0.0, 0.25, 0.165], ["Si", 0.25, 0.0, 0.165], ["Si", 0.0, 0.75, 0.165], ["Si", 0.25, 0.5, 0.165], ["Si", 0.5, 0.25, 0.165], ["Si", 0.75, 0.0, 0.165], ["Si", 0.5, 0.75, 0.165], ["Si", 0.75, 0.5, 0.165], ["Si", 0.125, 0.125, 0.1237], ["Si", 0.375, 0.375, 0.1237], ["Si", 0.125, 0.625, 0.1237], ["Si", 0.375, 0.875, 0.1237], ["Si", 0.625, 0.125, 0.1237], ["Si", 0.875, 0.375, 0.1237], ["Si", 0.625, 0.625, 0.1237], ["Si", 0.875, 0.875, 0.1237], ["Si", 0.0002, 0.0021, 0.0845], ["Si", 0.2494, 0.255, 0.0793], ["Si", 0.9958, 0.5015, 0.0832], ["Si", 0.2535, 0.7532, 0.0829], ["Si", 0.5001, 0.0025, 0.0773], ["Si", 0.7469, 0.2518, 0.0809], ["Si", 0.4972, 0.4976, 0.0799], ["Si", 0.7423, 0.7609, 0.0834], ["Si", 0.124, 0.3918, 0.0388], ["Si", 0.3698, 0.1289, 0.034], ["Si", 0.131, 0.8856, 0.0438], ["Si", 0.3734, 0.632, 0.0394], ["Si", 0.6263, 0.3756, 0.036], ["Si", 0.8751, 0.1206, 0.0426], ["Si", 0.6364, 0.8812, 0.0342], ["Si", 0.8666, 0.6322, 0.0462], ["Si", 0.0062, 0.2449, 0.0045], ["Si", 0.2067, 0.03, 0.9946], ["Si", 0.003, 0.7528, 0.0097], ["Si", 0.2097, 0.556, 0.9973], ["Si", 0.5043, 0.2475, 0.9919], ["Si", 0.8131, 0.967, 0.9933], ["Si", 0.515, 0.7389, 0.9973], ["Si", 0.7282, 0.5412, 0.0006], ["O", 0.7337, 0.7045, 0.4605], ["Si", 0.0657, 0.0462, 0.5639], ["Si", 0.7416, 0.2579, 0.6615], ["Si", 0.2503, 0.9112, 0.8027], ["O", 0.3692, 0.9533, 0.7734], ["O", 0.2322, 0.7617, 0.8088], ["O", 0.2547, 0.7475, 0.8893], ["O", 0.7213, 0.7251, 0.7582], ["Ho", 0.8698, 0.7704, 0.6798], ["Ho", 0.0285, 0.4592, 0.6827], ["O", 0.8807, 0.3798, 0.4203], ["O", 0.8488, 0.2716, 0.525], ["O", 0.548, 0.0177, 0.4569], ["O", 0.8882, 0.2527, 0.6803], ["O", 0.0989, 0.6564, 0.9863], ["Ho", 0.9474, 0.2699, 0.8064], ["O", 0.7583, 0.4942, 0.7551], ["O", 0.2039, 0.5585, 0.6709], ["O", 0.2613, 0.5119, 0.9538], ["O", 0.0343, 0.8126, 0.6499], ["O", 0.7187, 0.9335, 0.6017], ["O", 0.8229, 0.0406, 0.951], ["O", 0.4294, 0.6004, 0.6522], ["O", 0.6218, 0.9258, 0.8367], ["O", 0.0376, 0.0853, 0.7189], ["O", 0.0375, 0.739, 0.5746], ["Si", 0.0121, 0.5416, 0.8677], ["O", 0.673, 0.1483, 0.8844], ["O", 0.622, 0.6356, 0.9833], ["Ho", 0.2986, 0.3865, 0.8324], ["O", 0.771, 0.7941, 0.8852], ["O", 0.1725, 0.3239, 0.7122], ["Ho", 0.9961, 0.0617, 0.9209], ["O", 0.2556, 0.4792, 0.7676], ["Si", 0.9992, 0.994, 0.7571], ["O", 0.2951, 0.9789, 0.8434], ["Ho", 0.4752, 0.0852, 0.8249], ["O", 0.7563, 0.292, 0.828], ["O", 0.6864, 0.6409, 0.6874], ["O", 0.9155, 0.853, 0.9842], ["O", 0.1264, 0.9556, 0.7791], ["O", 0.1537, 0.2816, 0.7967], ["O", 0.0088, 0.4199, 0.7547], ["O", 0.6248, 0.1651, 0.5184], ["O", 0.4003, 0.0678, 0.5168], ["O", 0.6046, 0.9381, 0.9178], ["Si", 0.8141, 0.0441, 0.612], ["Si", 0.8862, 0.4052, 0.9353], ["O", 0.3508, 0.3482, 0.5361], ["O", 0.8228, 0.5064, 0.9636], ["O", 0.0837, 0.1532, 0.6489], ["Si", 0.6842, 0.8477, 0.5616], ["O", 0.9636, 0.9049, 0.4464], ["O", 0.9455, 0.2915, 0.961], ["O", 0.9119, 0.8884, 0.7375], ["O", 0.2803, 0.2608, 0.6311], ["Ho", 0.3616, 0.5838, 0.7186], ["O", 0.384, 0.5764, 0.5259], ["Ho", 0.2814, 0.1654, 0.6888], ["O", 0.8247, 0.8039, 0.5451], ["O", 0.8867, 0.7942, 0.8156], ["O", 0.3788, 0.592, 0.8413], ["O", 0.5378, 0.5375, 0.746], ["Si", 0.5783, 0.0873, 0.9169], ["Si", 0.7191, 0.2712, 0.5022], ["O", 0.285, 0.2828, 0.4509], ["Si", 0.1177, 0.8111, 0.6106], ["Si", 0.1526, 0.3759, 0.7576], ["Ho", 0.2458, 0.1916, 0.5131], ["Ho", 0.6259, 0.5706, 0.627], ["Ho", 0.3536, 0.8985, 0.9121], ["O", 0.9925, 0.5823, 0.4505], ["O", 0.9534, 0.6218, 0.7104], ["O", 0.9088, 0.0745, 0.7859], ["Ho", 0.9212, 0.7397, 0.4827], ["O", 0.6261, 0.106, 0.7734], ["O", 0.6187, 0.7175, 0.57], ["O", 0.611, 0.9274, 0.528], ["O", 0.0973, 0.1366, 0.985], ["O", 0.4575, 0.2845, 0.8154], ["O", 0.1236, 0.3841, 0.5062], ["Ho", 0.9085, 0.613, 0.7753], ["O", 0.2863, 0.5053, 0.5955], ["O", 0.141, 0.9488, 0.592], ["O", 0.9751, 0.6787, 0.8792], ["O", 0.4801, 0.5257, 0.4535], ["O", 0.1221, 0.1118, 0.4263], ["O", 0.5776, 0.1508, 0.9614], ["Ho", 0.6128, 0.4003, 0.7962], ["Si", 0.4051, 0.9111, 0.725], ["Si", 0.5059, 0.5968, 0.8705], ["O", 0.9815, 0.9211, 0.879], ["O", 0.2075, 0.9832, 0.9476], ["O", 0.4694, 0.5257, 0.9119], ["Si", 0.9678, 0.124, 0.6777], ["O", 0.3763, 0.8638, 0.4259], ["O", 0.8785, 0.0179, 0.6576], ["Si", 0.2911, 0.6022, 0.6328], ["O", 0.4462, 0.1959, 0.7239], ["O", 0.6648, 0.408, 0.5005], ["O", 0.3125, 0.9742, 0.6943], ["O", 0.1175, 0.1928, 0.5729], ["Si", 0.6375, 0.8499, 0.8791], ["O", 0.9408, 0.4814, 0.8299], ["O", 0.2334, 0.665, 0.4476], ["O", 0.6067, 0.5317, 0.8434], ["O", 0.1548, 0.5552, 0.8499], ["O", 0.8307, 0.6639, 0.6163], ["O", 0.7039, 0.3944, 0.6518], ["O", 0.0514, 0.3781, 0.617], ["O", 0.5312, 0.4783, 0.5757], ["Si", 0.541, 0.0474, 0.5069], ["O", 0.5308, 0.7432, 0.8796], ["Si", 0.1412, 0.2589, 0.6174], ["O", 0.4345, 0.8039, 0.9633], ["Si", 0.7803, 0.2459, 0.8742], ["O", 0.3015, 0.3561, 0.8949], ["Ho", 0.5856, 0.5766, 0.514], ["O", 0.6685, 0.1766, 0.6954], ["O", 0.4027, 0.766, 0.7261], ["O", 0.0995, 0.0413, 0.5176], ["Si", 0.57, 0.1179, 0.7276], ["Si", 0.8955, 0.6914, 0.5733], ["O", 0.7752, 0.3543, 0.9075], ["O", 0.5466, 0.9683, 0.7179], ["O", 0.4481, 0.0875, 0.8937], ["O", 0.9214, 0.0474, 0.5784], ["Ho", 0.2754, 0.485, 0.4791], ["Ho", 0.747, 0.9162, 0.7821], ["O", 0.4308, 0.3441, 0.9636], ["Si", 0.2514, 0.6739, 0.8489], ["Si", 0.9072, 0.8032, 0.8645], ["Ho", 0.9813, 0.3932, 0.5471], ["O", 0.7349, 0.2201, 0.4545], ["O", 0.2463, 0.7364, 0.6162], ["O", 0.9218, 0.1936, 0.8725], ["O", 0.897, 0.5838, 0.5391], ["Si", 0.6692, 0.6025, 0.7345], ["O", 0.7487, 0.1756, 0.6193], ["Si", 0.3885, 0.4683, 0.5615], ["Si", 0.3652, 0.4317, 0.9302], ["O", 0.9983, 0.4575, 0.9079]]}, "structure_after_r2scan": {"lattice_angstrom": [[10.88, 0.0, 0.0], [0.0, 10.88, 0.0], [0.0, 0.0, 32.972]], "sites_fractional": [["Si", 0.0246, 0.9981, 0.4173], ["Si", 0.2228, 0.2187, 0.4137], ["Si", 0.9711, 0.4959, 0.4139], ["Si", 0.2814, 0.7516, 0.415], ["Si", 0.4801, 0.9678, 0.4179], ["Si", 0.7811, 0.2725, 0.4141], ["Si", 0.5377, 0.5406, 0.4105], ["Si", 0.7006, 0.6942, 0.4132], ["Si", 0.1213, 0.3767, 0.3749], ["Si", 0.3746, 0.1156, 0.3745], ["Si", 0.1339, 0.865, 0.3725], ["Si", 0.3847, 0.6232, 0.3674], ["Si", 0.6257, 0.3731, 0.3733], ["Si", 0.8822, 0.1178, 0.3744], ["Si", 0.6256, 0.8678, 0.3752], ["Si", 0.8631, 0.6255, 0.3697], ["Si", 0.9996, 0.2495, 0.3319], ["Si", 0.2506, 0.9965, 0.3311], ["Si", 0.9988, 0.7494, 0.3316], ["Si", 0.2484, 0.4971, 0.3315], ["Si", 0.4979, 0.2466, 0.3327], ["Si", 0.7502, 0.9978, 0.3331], ["Si", 0.504, 0.7545, 0.3292], ["Si", 0.7458, 0.4955, 0.3294], ["Si", 0.125, 0.125, 0.2887], ["Si", 0.375, 0.375, 0.2887], ["Si", 0.125, 0.625, 0.2887], ["Si", 0.375, 0.875, 0.2887], ["Si", 0.625, 0.125, 0.2887], ["Si", 0.875, 0.375, 0.2887], ["Si", 0.625, 0.625, 0.2887], ["Si", 0.875, 0.875, 0.2887], ["Si", 0.0, 0.0, 0.2475], ["Si", 0.25, 0.25, 0.2475], ["Si", 0.0, 0.5, 0.2475], ["Si", 0.25, 0.75, 0.2475], ["Si", 0.5, 0.0, 0.2475], ["Si", 0.75, 0.25, 0.2475], ["Si", 0.5, 0.5, 0.2475], ["Si", 0.75, 0.75, 0.2475], ["Si", 0.125, 0.375, 0.2062], ["Si", 0.375, 0.125, 0.2062], ["Si", 0.125, 0.875, 0.2062], ["Si", 0.375, 0.625, 0.2062], ["Si", 0.625, 0.375, 0.2062], ["Si", 0.875, 0.125, 0.2062], ["Si", 0.625, 0.875, 0.2062], ["Si", 0.875, 0.625, 0.2062], ["Si", 0.0, 0.25, 0.165], ["Si", 0.25, 0.0, 0.165], ["Si", 0.0, 0.75, 0.165], ["Si", 0.25, 0.5, 0.165], ["Si", 0.5, 0.25, 0.165], ["Si", 0.75, 0.0, 0.165], ["Si", 0.5, 0.75, 0.165], ["Si", 0.75, 0.5, 0.165], ["Si", 0.125, 0.125, 0.1237], ["Si", 0.375, 0.375, 0.1237], ["Si", 0.125, 0.625, 0.1237], ["Si", 0.375, 0.875, 0.1237], ["Si", 0.625, 0.125, 0.1237], ["Si", 0.875, 0.375, 0.1237], ["Si", 0.625, 0.625, 0.1237], ["Si", 0.875, 0.875, 0.1237], ["Si", 0.0003, 0.0024, 0.0849], ["Si", 0.2493, 0.2541, 0.0797], ["Si", 0.9962, 0.5, 0.0837], ["Si", 0.2539, 0.7525, 0.0832], ["Si", 0.5006, 0.0017, 0.0777], ["Si", 0.7464, 0.2511, 0.0813], ["Si", 0.4968, 0.4965, 0.0801], ["Si", 0.7421, 0.7603, 0.0837], ["Si", 0.1229, 0.3888, 0.0391], ["Si", 0.3684, 0.1266, 0.0345], ["Si", 0.1304, 0.8842, 0.0446], ["Si", 0.3726, 0.6303, 0.0399], ["Si", 0.6249, 0.3723, 0.036], ["Si", 0.874, 0.12, 0.0431], ["Si", 0.6353, 0.8804, 0.0344], ["Si", 0.8653, 0.6289, 0.0473], ["Si", 0.0053, 0.2416, 0.0049], ["Si", 0.206, 0.0266, 0.9955], ["Si", 0.0011, 0.7505, 0.0117], ["Si", 0.2082, 0.5531, 0.9989], ["Si", 0.5006, 0.2449, 0.9922], ["Si", 0.8126, 0.9654, 0.9951], ["Si", 0.5142, 0.7369, 0.9983], ["Si", 0.7274, 0.538, 0.0018], ["O", 0.7353, 0.704, 0.4618], ["Si", 0.0659, 0.0426, 0.565], ["Si", 0.7363, 0.2532, 0.6619], ["Si", 0.2447, 0.9068, 0.8028], ["O", 0.3629, 0.9485, 0.7734], ["O", 0.2265, 0.7572, 0.8095], ["O", 0.2522, 0.7433, 0.89], ["O", 0.7143, 0.7222, 0.7601], ["Ho", 0.8692, 0.7655, 0.6798], ["Ho", 0.0264, 0.4559, 0.6828], ["O", 0.8798, 0.3808, 0.4239], ["O", 0.8506, 0.2673, 0.5268], ["O", 0.5495, 0.0136, 0.4583], ["O", 0.8827, 0.2495, 0.681], ["O", 0.0977, 0.6539, 0.9889], ["Ho", 0.9387, 0.2677, 0.805], ["O", 0.7507, 0.4927, 0.7566], ["O", 0.1999, 0.5539, 0.6717], ["O", 0.2574, 0.5095, 0.955], ["O", 0.0354, 0.8084, 0.6525], ["O", 0.7189, 0.9264, 0.6027], ["O", 0.8246, 0.0378, 0.9524], ["O", 0.4261, 0.5937, 0.654], ["O", 0.617, 0.9219, 0.8374], ["O", 0.0298, 0.0845, 0.7201], ["O", 0.036, 0.7368, 0.5771], ["Si", 0.0065, 0.5389, 0.8678], ["O", 0.6723, 0.1445, 0.8851], ["O", 0.6209, 0.6322, 0.985], ["Ho", 0.2939, 0.3823, 0.833], ["O", 0.7652, 0.788, 0.8862], ["O", 0.1673, 0.3219, 0.7139], ["Ho", 0.9909, 0.0641, 0.9205], ["O", 0.2497, 0.4776, 0.769], ["Si", 0.9932, 0.9904, 0.7573], ["O", 0.2918, 0.9734, 0.8435], ["Ho", 0.4692, 0.0784, 0.8239], ["O", 0.7492, 0.2912, 0.8277], ["O", 0.6816, 0.6394, 0.6885], ["O", 0.9121, 0.8495, 0.9867], ["O", 0.1194, 0.9517, 0.7803], ["O", 0.1455, 0.2824, 0.7987], ["O", 0.0021, 0.4177, 0.7554], ["O", 0.629, 0.1574, 0.5208], ["O", 0.4009, 0.0662, 0.5181], ["O", 0.601, 0.9347, 0.9183], ["Si", 0.8124, 0.0392, 0.6124], ["Si", 0.8828, 0.4013, 0.9356], ["O", 0.3487, 0.3389, 0.539], ["O", 0.8212, 0.5016, 0.9648], ["O", 0.0816, 0.1544, 0.6502], ["Si", 0.6828, 0.8413, 0.5624], ["O", 0.966, 0.9043, 0.4494], ["O", 0.9426, 0.2874, 0.9614], ["O", 0.9064, 0.8834, 0.7383], ["O", 0.2771, 0.2625, 0.6327], ["Ho", 0.3554, 0.5814, 0.7193], ["O", 0.382, 0.5668, 0.5269], ["Ho", 0.2781, 0.1683, 0.6896], ["O", 0.8235, 0.7971, 0.5462], ["O", 0.8816, 0.7906, 0.8167], ["O", 0.3729, 0.586, 0.8423], ["O", 0.5306, 0.5381, 0.7475], ["Si", 0.5743, 0.0838, 0.9164], ["Si", 0.72, 0.2661, 0.5043], ["O", 0.2885, 0.2793, 0.4526], ["Si", 0.1169, 0.8088, 0.6125], ["Si", 0.1461, 0.3752, 0.759], ["Ho", 0.2459, 0.1872, 0.5133], ["Ho", 0.6229, 0.5663, 0.6282], ["Ho", 0.3525, 0.8934, 0.9123], ["O", 0.994, 0.5819, 0.4525], ["O", 0.9484, 0.6168, 0.711], ["O", 0.9031, 0.0704, 0.7868], ["Ho", 0.9193, 0.7377, 0.4834], ["O", 0.6186, 0.0906, 0.7728], ["O", 0.6182, 0.7109, 0.5716], ["O", 0.608, 0.9215, 0.5297], ["O", 0.0959, 0.1323, 0.9856], ["O", 0.453, 0.2799, 0.8168], ["O", 0.1257, 0.3809, 0.5067], ["Ho", 0.901, 0.6096, 0.7753], ["O", 0.2827, 0.5019, 0.5964], ["O", 0.1392, 0.9472, 0.5946], ["O", 0.9715, 0.676, 0.8804], ["O", 0.4831, 0.5242, 0.4557], ["O", 0.1241, 0.1101, 0.4295], ["O", 0.5709, 0.1477, 0.961], ["Ho", 0.6044, 0.3988, 0.7966], ["Si", 0.3911, 0.9098, 0.7239], ["Si", 0.5, 0.5926, 0.8711], ["O", 0.9728, 0.9185, 0.8812], ["O", 0.2115, 0.9785, 0.9489], ["O", 0.465, 0.5224, 0.9129], ["Si", 0.9643, 0.1219, 0.6779], ["O", 0.3763, 0.8622, 0.4286], ["O", 0.8773, 0.014, 0.658], ["Si", 0.2884, 0.598, 0.6337], ["O", 0.441, 0.194, 0.7257], ["O", 0.6633, 0.4023, 0.5046], ["O", 0.2933, 0.9768, 0.696], ["O", 0.1171, 0.1895, 0.574], ["Si", 0.6325, 0.8457, 0.8795], ["O", 0.9335, 0.4806, 0.8301], ["O", 0.2376, 0.6605, 0.4494], ["O", 0.6008, 0.5261, 0.8443], ["O", 0.15, 0.5511, 0.8509], ["O", 0.8308, 0.6593, 0.6178], ["O", 0.6977, 0.3904, 0.653], ["O", 0.0478, 0.3763, 0.6176], ["O", 0.5269, 0.4752, 0.5779], ["Si", 0.5414, 0.0433, 0.5081], ["O", 0.5252, 0.7391, 0.8805], ["Si", 0.139, 0.2578, 0.6178], ["O", 0.4342, 0.7996, 0.9635], ["Si", 0.7755, 0.2446, 0.8737], ["O", 0.296, 0.3532, 0.8956], ["Ho", 0.5821, 0.5699, 0.5159], ["O", 0.6638, 0.1723, 0.6963], ["O", 0.3875, 0.7644, 0.7252], ["O", 0.1028, 0.0364, 0.5191], ["Si", 0.5628, 0.111, 0.727], ["Si", 0.8955, 0.6861, 0.5745], ["O", 0.771, 0.3508, 0.9079], ["O", 0.531, 0.966, 0.7148], ["O", 0.4454, 0.0821, 0.8925], ["O", 0.9211, 0.0433, 0.5793], ["Ho", 0.277, 0.4795, 0.4792], ["Ho", 0.7436, 0.9112, 0.7829], ["O", 0.4248, 0.3423, 0.9648], ["Si", 0.2461, 0.6696, 0.8494], ["Si", 0.9019, 0.7995, 0.8655], ["Ho", 0.9832, 0.39, 0.5471], ["O", 0.7341, 0.2194, 0.4562], ["O", 0.2455, 0.7337, 0.6181], ["O", 0.9171, 0.1932, 0.8716], ["O", 0.9001, 0.5775, 0.541], ["Si", 0.6626, 0.6014, 0.7354], ["O", 0.7444, 0.1693, 0.6202], ["Si", 0.3854, 0.4609, 0.5629], ["Si", 0.3597, 0.429, 0.9309], ["O", 0.994, 0.4543, 0.9081]]}, "definitions": "The barrier for holes is the channel's valence edge less the insulator's, and that for electrons is the insulator's conduction edge less the channel's. By our own rule, the glass's valence edge passes over one filled level for every 20 anions, which in oxides usually puts it 0.2 to 0.7 eV under the highest, and with nitrogen can put it further. Its conduction edge passes over up to as many empty levels that are spread over fewer than ten atoms.", "run_times": ["r²SCAN and HSE06 on the channel's crystal in our DFT code (8 atoms): 26 s on 16 vCPUs (Intel Xeon).", "melt, quench and vibrations of the glass with PET-MAD, 6 runs (112 atoms): 2,403 to 2,603 s each on 4 vCPUs (AMD EPYC).", "r²SCAN relaxation of the glass in our DFT code, 6 runs (112 atoms): 119 to 552 s each on 16 vCPUs (AMD EPYC, Intel Xeon).", "levels of the glass in our DFT code, once with HSE06 and twice with dielectric-dependent PBE0, 6 runs (112 atoms): 223 to 451 s each on 16 vCPUs (AMD EPYC, Intel Xeon).", "melt and quench of the insulator on the channel with PET-MAD, 10 runs (230 atoms): 1,124 to 1,231 s each on 16 vCPUs (AMD EPYC).", "r²SCAN relaxation of the stack in our DFT code, 10 runs (230 atoms): 161 to 408 s each on 16 vCPUs (AMD EPYC, Intel Xeon)."]}